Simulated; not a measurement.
{"formula": "CaYZn", "space_group": "I4mm", "property": "relaxed structure and formation energy", "method": {"name": "r²SCAN", "program": "dft", "known_error": "On alloys and other crystals with few anions or none in our tests, it missed measured formation enthalpies by 0.05 eV per atom and volumes by 1.5% on average. Its competing phases and elements may have used any of our builds. Put on one zero, their energies agreed within 0.13 meV per atom in nine of ten, but about one magnetic run in fifty ended in another state."}, "notes": ["A learned potential took the relaxation's first steps, and DFT finished it. No distortion of lower symmetry was looked for, except any that an order of spins or orbitals brings, so the crystal may be unstable against one.", "The hull is built from a list of measured and predicted phases of these elements, in the same method. Most of those were relaxed by a learned potential and then loosely by DFT, which in a few left the potential's cell as it was.", "In our tests the cohesive energies of 22 transition metals missed by 0.4 eV per atom on average, and a compound carries its elements' errors in proportion.", "The states at the Fermi level are averaged over about 0.1 eV.", "The formation energy is relative to fcc Ca, hcp Y (ferromagnetic in r²SCAN, unlike the real metal; the moments lower that metal by about 40 meV per Y atom) and hcp Zn.", "Our list of phases has no other structure of this formula, so none was compared."], "values": {"formation_energy_eV_per_atom": -0.182, "energy_above_hull_meV_per_atom": 75, "cohesive_energy_eV_per_atom": 2.74, "band_gap_eV": 0.0, "states_at_fermi_level_per_eV_per_atom": 0.84, "unenhanced_sommerfeld_coefficient_mJ_per_K2_per_mol_of_atoms": 1.98, "density_g_per_cm3": 3.81, "volume_Å3_per_atom": 28.25, "magnetic_order": "none", "dimensions_of_bonding": 3, "is_polar": true, "nearest_neighbours_Å": {"Y–Zn": 3.02, "Ca–Zn": 3.19}, "neighbours": {"Ca": "4 Zn at 3.19 Å, 5 Y (1 at 3.53 and 4 at 3.92 Å) and 4 Ca at 3.61 Å", "Y": "4 Zn at 3.02 Å, 5 Ca (1 at 3.53 and 4 at 3.92 Å) and 4 Y at 3.61 Å", "Zn": "4 Y at 3.02 Å and 4 Ca at 3.19 Å"}, "shortest_distances_of_other_pairs_Å": {"Zn–Zn": 3.61}, "lowest_mixture_of_other_formulas": [{"formula": "YZn", "space_group": "Pm-3m", "share_of_atoms": 0.667, "formation_energy_eV_per_atom": -0.385, "structure_is_from": "the Materials Project"}, {"formula": "Ca", "share_of_atoms": 0.333}], "energy_above_that_mixture_meV_per_atom": 75}, "structure": {"cell": {"a": 3.606, "c": 13.032}, "sites": [["Ca", "2a", 0, 0, 0], ["Y", "2a", 0, 0, 0.2711], ["Zn", "2a", 0, 0, 0.6474]], "relaxed_in": "r²SCAN", "before_relaxation": {"source": "a calculated one from the Alexandria database", "space_group": "I4mm", "cell": {"a": 3.635, "c": 12.855}, "sites": [["Ca", "2a", 0, 0, 0], ["Y", "2a", 0, 0, 0.2746], ["Zn", "2a", 0, 0, 0.6498]]}}, "notes_on_the_results": {"notes": ["No lower state came from starting with parallel or opposed spins."]}, "run_times": {"relaxation_and_ground_state": ["The learned potential PET-MAD, first guess at the structure, which DFT may not use (3 atoms): 15 s on 4 vCPUs (AMD EPYC).", "r²SCAN single point, 9 runs: from 8 s (3 atoms, 100 k-points, spin-polarised) to 43 s (6 atoms, 288 k-points, spin-polarised, light settings) on 4 vCPUs (AMD EPYC), summing to 2.7 min.", "r²SCAN relaxation (3 atoms, 400 k-points, 5 steps): 15 s on 4 vCPUs (AMD EPYC).", "r²SCAN relaxation (3 atoms, 2,700 k-points, 4 steps): 11 s on 16 vCPUs (AMD EPYC).", "r²SCAN single point with band energies (3 atoms, 512 k-points, bands at 255 k-points): 27 s on 4 vCPUs (AMD EPYC).", "Together these used 18 vCPU-minutes."]}}